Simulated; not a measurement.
{"formula": "Ag8Al2Sn", "space_group": "C2/m", "property": "orbital make-up of the electronic states", "method": {"name": "r²SCAN, with Löwdin's projections of the states", "program": "our DFT code", "known_error": "In our tests on 61 crystals, our DFT code and VASP agreed within 0.05 eV on a centre and 1 point on a share nine times in ten, but another choice of orbitals often changes a share by 10 to 60% of itself, and typically moves a centre by 0.1 eV, or by 0.3 for an early metal's d and 0.7 for a metal's p."}, "notes": ["Our DFT code projects the states on free atoms' orbitals, made orthogonal by Löwdin's method, and our own script averages over energy, so counts and shares are approximate.", "A shell's centre is the mean energy of the middle 80% of its filled states, over all its element's atoms, and its marks are the means around their 10% and 90% points. Its count includes its share of the bonds, so a formally empty shell has one too.", "Energies are from the Fermi level, and states are counted down to −12 eV, or −17 for Al 3p, Sn 5s and Sn 5p. A shell may have gaps between its marks, so its centre is a mean and needn't be a level. Weight in a distant band can pull a mark far out, and the centre too.", "Densities of states are of both spins, and are converged to about 5%, except beside narrow peaks and in dips. Those at the Fermi level are averaged over about 0.1 eV, so beside a steep edge they take in its tail.", "The rest of the states lies in shells that aren't named, such as most elements' outer s, or in no orbital, as between the atoms. Most metals' empty p shells aren't projected on, so their neighbours' counts and shares take in part of that weight.", "These states are calculated without spin–orbit coupling, which would split Sn 5p.", "The remaining notes are on the crystal's structure and ground state.", "r²SCAN puts grey tin, the reference for Sn, about 0.1 eV per atom too far below white tin, the metal (against the real difference in Mehl et al., arXiv:2010.07168). So a metal's formation energy can be about 0.1 eV too high for each Sn atom, as our fit to measured intermetallics also finds, with a wide scatter. That changes its energy above the hull only where elemental Sn is a competing phase."], "structure": {"cell": {"a": 14.636, "b": 4.172, "c": 6.532, "beta": 106.44}, "sites": [["Ag", "4i", 0.0988, 0, 0.4639], ["Ag", "4i", 0.1836, 0, 0.9192], ["Ag", "4i", 0.3534, 0, 0.7906], ["Ag", "4i", 0.4516, 0, 0.2748], ["Al", "4i", 0.2762, 0, 0.3575], ["Sn", "2a", 0, 0, 0]], "relaxed_in": "r²SCAN", "starting_structure": "a calculated one from the Alexandria database"}, "values": {"filled_shells": {"Ag 4d": {"electrons_per_atom": 9.8, "centre_eV": -5.31, "lower_mark_eV": -6.5, "upper_mark_eV": -4.0}, "Al 3p": {"electrons_per_atom": 2.6, "centre_eV": -3.66, "lower_mark_eV": -7.1, "upper_mark_eV": -0.6}, "Sn 5s": {"electrons_per_atom": 1.6, "centre_eV": -7.57, "lower_mark_eV": -9.7, "upper_mark_eV": -1.8}, "Sn 5p": {"electrons_per_atom": 3.2, "centre_eV": -3.41, "lower_mark_eV": -6.7, "upper_mark_eV": -0.5}}, "states_at_the_fermi_level_per_eV_per_atom": 0.26, "mean_states_per_eV_per_atom_in_ranges_from_the_fermi_level": {"−1.5 to 0 eV": 0.29, "−0.3 to 0 eV": 0.28, "0 to 0.3 eV": 0.26, "0 to 1.5 eV": 0.26}, "shares_at_the_fermi_level_percent": {"Al 3p": 31, "Sn 5p": 20, "Ag 4d": 14, "Sn 5s": 3, "the rest": 34}, "states_at_the_fermi_level_per_eV_per_atom_of_its_element": {"Ag 4d": 0.049, "Al 3p": 0.44, "Sn 5s": 0.072, "Sn 5p": 0.56}}, "ground_state": {"method": "r²SCAN", "program": "our DFT code", "energy_above_hull_meV_per_atom": 51, "magnetic_order": "none"}, "notes_on_the_results": {"notes": ["Within 1.5 eV of the Fermi level the density of states, per eV and atom and averaged over about 0.1 eV, is highest (0.31) at −1.35 eV. Within 1.5 eV of the Fermi level it is lowest (0.24) at +1.35 eV."]}, "run_times": {"this_property": ["Our DFT code, r²SCAN single point with density of states (11 atoms, 486 k-points, 3,179-point k-mesh for the density of states): 76 s on 16 vCPUs (AMD EPYC)."]}}